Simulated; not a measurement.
{"formula": "Na3Li2IO6", "space_group": "C2/m", "property": "orbital make-up of the electronic states", "method": {"name": "r²SCAN, with Löwdin's projections of the states", "program": "our DFT code", "known_error": "In our tests on 61 crystals, our DFT code and VASP agreed within 0.05 eV on a centre and 1 point on a share nine times in ten, but another choice of orbitals often changes a share by 10 to 60% of itself, and typically moves a centre by 0.1 eV, or by 0.3 for an early metal's d and 0.7 for a metal's p."}, "notes": ["Our DFT code projects the states on free atoms' orbitals, made orthogonal by Löwdin's method, and our own script averages over energy, so counts and shares are approximate.", "A shell's centre is the mean energy of the middle 80% of its filled states, over all its element's atoms, and its marks are the means around their 10% and 90% points. Its count includes its share of the bonds, so a formally empty shell has one too.", "What a shell has below the lowest energy that is counted, as in the 2s bands of N, O and F, is left out, so its count can be short.", "Energies are from the valence-band top, and states are counted down to −12 eV. A shell may have gaps between its marks, so its centre is a mean and needn't be a level. Weight in a distant band can pull a mark far out, and the centre too.", "The shares of the highest filled and the lowest empty state are means over any states that are degenerate with them. Those within 0.3 eV can differ, since a flatter band nearby can outweigh that state.", "These states are calculated without spin–orbit coupling, which would split I 5p.", "The remaining notes are on the crystal's structure and ground state.", "The gap in r²SCAN is typically 20 to 30% too narrow, by our tests."], "caution": "Some of these results are doubtful; see the notes after them.", "values": {"filled_shells": {"I 5p": {"electrons_per_atom": 1.4, "centre_eV": -5.51, "lower_mark_eV": -5.7, "upper_mark_eV": -5.4}, "O 2p": {"electrons_per_atom": 5.1, "centre_eV": -1.83, "lower_mark_eV": -4.9, "upper_mark_eV": -0.3}}, "shares_within_0.3_eV_of_the_valence_band_top_percent": {"O 2p": 99, "the rest": 1}, "shares_within_0.3_eV_of_the_conduction_band_bottom_percent": {"O 2p": 40, "the rest": 60}, "shares_of_the_highest_filled_state_percent": {"O 2p": 99, "the rest": 1}, "shares_of_the_lowest_empty_state_percent": {"O 2p": 36, "the rest": 64}}, "structure": {"cell": {"a": 5.582, "b": 9.985, "c": 5.196, "beta": 105.48}, "sites": [["Na", "2a", 0, 0, 0], ["Na", "4h", 0, 0.172, 0.5], ["Li", "4g", 0, 0.3727, 0], ["I", "2d", 0, 0.5, 0.5], ["O", "4i", 0.2841, 0, 0.7267], ["O", "8j", 0.1889, 0.3659, 0.7222]], "relaxed_in": "r²SCAN", "starting_structure": "a calculated one, made by putting other elements into a structure from the Materials Project or the Crystallography Open Database and relaxing it with the learned potential PET-OMat"}, "ground_state": {"method": "r²SCAN", "program": "our DFT code", "energy_above_hull_meV_per_atom": 13, "magnetic_order": "none"}, "notes_on_the_results": {"notes": ["The rest of the states lies in shells that aren't named, such as most elements' outer s, or in no orbital, as between the atoms. At the conduction-band bottom it is so large that the named shells are a poor description. Most metals' empty p shells aren't projected on, so their neighbours' counts and shares take in part of that weight.", "The remaining notes are on the crystal's structure and ground state.", "Another structure of this formula, one from Alexandria in space group C2/m too but with its atoms arranged differently, lies 9 meV per atom below the crystal."]}, "run_times": {"this_property": ["Our DFT code, r²SCAN single point with density of states (12 atoms, 180 k-points, 1,584-point k-mesh for the density of states): 19 s on 16 vCPUs (Intel Xeon)."]}}